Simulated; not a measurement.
{"formula": "Ni3CrSe2S2", "space_group": "Cmm2", "property": "magnetocrystalline anisotropy and orbital moments", "method": {"name": "r²SCAN with spin–orbit coupling, in the projected form, by second variation, summed by tetrahedra, without the spins' canting", "program": "dft", "known_error": "On 20 ferromagnetic metals in our tests, given their measured structures and orders, it had the measured easy direction for 16 and the anisotropy constant within a factor of two for 10, but another order can reverse its sign. r²SCAN has no unique form for spins that can tilt. On 60 random magnets with small cells, in the DFT code but with smearing, older PAW data and coarser k-meshes, the spin–orbit part in its multicollinear form, which we trust less, differed from the projected form's by a median of 21%, and had the other sign for 6."}, "notes": ["The anisotropy is for 0 K, and includes the dipolar energy. We haven't tested the orbital moments against measurements.", "The remaining notes are on the crystal's structure and ground state.", "Without a U, r²SCAN can turn an insulating sulfide or selenide with moments into a metal, as r²SCAN did GaV₄S₈ in our tests, though most such metals had no gap in HSE06 either.", "r²SCAN can give a metal moments that are too large, or that the real one lacks, and can choose the wrong order."], "caution": "Some of these results are doubtful; see the notes after them.", "structure": {"cell": {"a": 7.531, "b": 7.418, "c": 5.278}, "sites": [["Ni", "2a", 0, 0, 0], ["Ni", "4c", 0.25, 0.25, 0.475], ["Cr", "2a", 0, 0, 0.4933], ["Se", "4e", 0, 0.2549, 0.7401], ["S", "4d", 0.2321, 0, 0.254]], "relaxed_in": "r²SCAN", "starting_structure": "a calculated one from the Open Quantum Materials Database"}, "values": {"anisotropy_constant_MJ_per_m3": 0.014, "anisotropy_energy_meV_per_magnetic_atom": 0.0033, "easy_axis": "c", "hard_axis": "a", "direction_is_clear_of_the_k_point_error": false, "spin_magnetisation_T": 0.14, "orbital_moments_μB": {"spins along c": {"Ni1": 0.036, "Ni2": 0.049, "Cr": 0.005, "Se": 0.002}, "spins along b": {"Ni1": 0.048, "Ni2": 0.044, "Cr": 0.002, "Se": 0.002}}}, "ground_state": {"method": "r²SCAN", "program": "dft", "energy_above_hull_meV_per_atom": 83, "magnetic_order": "ferrimagnetic", "kind_of_order_is_decided_in_this_method": false}, "notes_on_the_results": {"notes": ["In the calculated order, spins are opposed in all of the Cr–Ni1 pairs at 2.60 Å and in all of the Cr–Ni2 pairs at 2.64 Å. An element's sites are numbered as they come in the structure. The real crystal's pattern can be another.", "Spin–orbit coupling is added to the collinear state by second variation. In r²SCAN the spin moments within atomic spheres are Ni1 0.58, Ni2 0.58, Cr −0.53, Se 0.09, S 0.09 μB. The magnetic atoms are taken to be those of Ni1, Ni2 and Cr.", "The easiest direction comes out as c. Spins along b cost 0.0033 meV per magnetic atom more, and along a, the hardest, 0.0270. The barrier between the first two is K = 0.0144 MJ/m³, to within about 0.0385 from the k-points and how they are summed. K is too near its error, so which direction is easier isn't settled.", "In meV per magnetic atom, the energy along b less that along c is made of −0.0040 from spin–orbit coupling in second variation with smearing, +0.0075 from removing the smearing and −0.0001 from the dipolar fields between the atoms (without a sample's shape). Half the change in each element's spin–orbit energy is Ni −0.0306, Cr −0.0018, Se +0.0280, S +0.0006. That splits what two elements cause together equally between them, and would add up to the first part if second order were exact. The shares leave out what removing the smearing adds, so they are at best a rough guide to which element causes the anisotropy.", "Orbital moments are means over a site's atoms, projected on orthogonalised (Löwdin) atomic orbitals, in second variation, and positive where parallel to the atom's spin.", "The anisotropy field 2|K|/M would be 0.254 T and the hardness 0.95, but no field, magnetic hardness or energy product is given as a value, since K's sign isn't settled.", "The elements' parts nearly cancel, so second variation may be far off a self-consistent result.", "The dipolar part is summed over the spin density of the run without spin–orbit coupling. It leaves out each atom's field on itself, taking an atom to be all the points that lie nearest to it.", "In its projected form, r²SCAN sees the spin density only along the direction that is being tested, so a tilt of the spins away from that direction has no exchange field. Symmetry lets the spins cant when they lie along some of these directions. The projected form leaves out the energy of that canting, which can exceed the whole anisotropy, and reverse its sign.", "The finest k-mesh has 2,000 points. The directions' energies are summed on it by tetrahedra, which have no smearing but converge more slowly with the k-mesh. The density, the spin and orbital moments and the elements' shares have a Gaussian smearing of 0.1 eV. The PAW data and the cutoff, of 528 eV, are the defaults of the DFT code.", "The remaining notes are on the crystal's structure and ground state.", "The magnetic order is undecided, since the lowest states are too close to rank with confidence."]}, "run_times": {"this_property": ["r²SCAN single point (8 atoms, 250 k-points, spin-polarised): 27 s on 4 vCPUs (Intel Xeon).", "NumPy and SciPy, dipolar sum over the spin density: 2 s on 4 vCPUs (Intel Xeon).", "r²SCAN single point with force-theorem magnetic anisotropy, continued from the converged state (8 atoms, 250 k-points, 2,000-point k-mesh for the non-self-consistent bands, spin-polarised): 3.6 min on 4 vCPUs (Intel Xeon).", "Together these used 16 vCPU-minutes."]}}